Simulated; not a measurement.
{"material": "amorphous La₀.₇Si₀.₃O₁.₆₅ on GaN", "family": "amorphous insulators on GaN and silicon carbide", "design": {"channel": "GaN", "host": "La", "guest": "Si", "share": 0.3, "nitrogen": 0}, "what": "band alignment of amorphous La₀.₇Si₀.₃O₁.₆₅ on GaN(0001)", "method": "The line-up is the mean of 10 stacks in r²SCAN, and the insulator's edges are the median of 6 vibrating cells in dielectric-dependent PBE0. All were quenched with the learned potential PET-MAD. The channel's edges are HSE06's, with spin–orbit coupling. The code is our DFT code, but for the channel's lattice and spin–orbit shift and the permittivity, which are VASP's. The interfaces are abrupt, with no interlayer. A stack has a gap if r²SCAN gives it over 0.3 eV at its one k-point. The others are averaged in, and the barriers are unsound if they are the majority. The optical permittivity is from r²SCAN in VASP.", "check_against_measurements": {"summary": "Barriers for holes were compared with 18 photoemission values from three groups, mostly of simple oxides on GaN. A change of insulator within one group's values was 0.63 eV off, against 1.03 eV for predicting no change, but among the metal oxides alone it was hardly better than predicting no change. Barriers for electrons failed the same check (1.6 eV off, no better than no change), and oxynitrides, the interface's own dipole and the other properties are unchecked.", "properties": {"barrier for holes": {"bar": "missed, with an error in a change of 0.63 eV, where 0.5 was allowed and predicting no change gives 1.03", "least_change_taken_as_resolved": "0.65 eV"}}, "failed": {"barrier for electrons": "an error in a change of 1.63 eV, against a bar of 0.50 and 1.60 for predicting no change"}}, "known_limit": "Against 12 measured cases on GaN and SiC, ten of this method's conduction edges were within about 0.8 eV, as often high as low. MgO's was about 3 eV too low, and that of an oxide of Al and Ti 1.5 eV too high. So a change in the barrier for electrons between insulators was no better than predicting none.", "caveats": ["By our own rule, a cell is partly crystallised if its cations' strongest Bragg peak is over half a perfect crystal's. Glassy ones have 0.15 to 0.4 of it, and some lie between.", "The hybrid's gaps of these glasses can miss those of real films by about 2 eV either way. Silica's is 9.9 eV against a measured 8.9 (Afanas'ev and Stesmans, 2000), and MgO's barriers on GaN are 2.3 eV for holes and 0.1 for electrons, against a measured 1.2 and 2.8 (Supardan and colleagues, 2019)."], "against_photoemission": "This very pair wasn't compared. In the check's La₂O₃ on GaN, the barrier for holes is 0.97 eV below one group's measured value. This design may miss by another amount.", "percent_of_stacks_with_a_gap": 100.0, "channel_gap_ev": 3.154, "values": {"electron_barrier_ev": 2.487, "hole_barrier_ev": 0.392, "insulator_gap_ev": 6.034, "density_g_cm3": 5.313, "optical_permittivity": 3.626}, "standard_errors_of_sampling": {"electron_barrier_ev": 0.099, "hole_barrier_ev": 0.084, "insulator_gap_ev": 0.083, "density_g_cm3": 0.022, "optical_permittivity": 0.031}, "partly_crystallised_but_counted_with_the_rest": {"stacks": "0 of 10", "cells_of_the_glass": "0 of 6"}, "definitions": "The barrier for holes is the channel's valence edge less the insulator's, and that for electrons is the insulator's conduction edge less the channel's. By our own rule, the glass's valence edge passes over one filled level for every 20 anions, which in oxides usually puts it 0.2 to 0.7 eV under the highest, and with nitrogen can put it further. Its conduction edge passes over up to as many empty levels that are spread over fewer than ten atoms.", "run_times": ["r²SCAN and HSE06 on the channel's crystal in our DFT code (4 atoms): 11 s on 16 vCPUs (Intel Xeon).", "melt, quench and vibrations of the glass with PET-MAD, 6 runs (98 atoms): 1,743 to 2,119 s each on 4 vCPUs (AMD EPYC).", "r²SCAN relaxation of the glass in our DFT code, 6 runs (98 atoms): 202 to 848 s each on 16 vCPUs (AMD EPYC, Intel Xeon).", "levels of the glass in our DFT code, once with HSE06 and twice with dielectric-dependent PBE0, 6 runs (98 atoms): 207 to 514 s each on 16 vCPUs (AMD EPYC).", "melt and quench of the insulator on the channel with PET-MAD, 10 runs (283 atoms): 1,240 to 1,668 s each on 16 vCPUs (AMD EPYC).", "r²SCAN relaxation of the stack in our DFT code, 10 runs (373 atoms): 466 to 1,004 s each on 16 vCPUs (AMD EPYC, Intel Xeon)."]}